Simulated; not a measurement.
{"formula": "Sc2Co3Ir", "space_group": "R-3m", "property": "surface energy and work function", "of": {"face": "(0 0 0 1)", "terminations": ["3 Co, with Sc at 1.55 Å beneath it as cut", "Sc, with Ir at 0.64 Å beneath it as cut"]}, "method": {"name": "r²SCAN on a slab", "program": "dft", "known_error": "In our r²SCAN tests on four faces of Fe and Ni, work functions were 0.25 to 1.0 eV too low, and Fe's mean surface energy matched measurement; other magnets' are untested."}, "notes": ["The slab was started in the crystal's magnetic order, and no other was tried at the face.", "The surface stress is rough: in our test on one face of a metal, it went from 0.8 to 1.9 N/m with the mesh and the thickness.", "The moments are sizes, for each element's outermost atoms, however deep those lie. Each is within a sphere whose radius is about 0.4 of its atom's shortest bond, so a change in that bond at the face changes the value by that alone.", "The cut breaks 45.2 Sc–Co (2.85 to 3.14 Å), 15.1 Co–Ir (2.59 Å) and 5.0 Sc–Sc (3.09 Å) bonds per nm², for the two new faces together.", "The slab's two sides differ, so its energy and stress are their means, and any pair of numbers is in the order of the terminations.", "The slab is bare and stoichiometric. A learned potential (PET-OMat) chose its cut and starting positions, from which r²SCAN relaxed it, with its middle held. A reconstruction may have been missed, and no other thickness was tried.", "The values leave out spin–orbit coupling.", "The remaining notes are on the crystal's structure and ground state.", "r²SCAN puts the magnetic metals Cr, Fe and Co too low in energy beside many of their compounds, so one that has been made can seem unstable, most of all where that element is among its competing phases.", "r²SCAN can give a metal moments that are too large, or that the real one lacks, and can choose the wrong order."], "values": {"mean_surface_energy_J_per_m2": 2.35, "work_function_eV": [4.98, 3.6], "mean_tensile_surface_stress_averaged_over_directions_N_per_m": 2.2, "outer_atoms_move_out_from_slab_middle_A": [{"Co": -0.09}, {"Sc": -0.01}], "moment_within_spheres_of_topmost_atoms_μB": [{"Co": 1.79}, {"Co": 1.73}], "their_moment_within_spheres_in_the_crystal_μB": [{"Co": 1.74}, {"Co": 1.74}]}, "structure": {"cell": {"a": 4.797, "c": 13.105}, "sites": [["Sc", "6c", 0, 0, 0.382], ["Co", "9d", 0.5, 0, 0.5], ["Ir", "3a", 0, 0, 0]], "relaxed_in": "r²SCAN", "starting_structure": "a calculated one from the Alexandria database", "slab": {"atoms": 18, "thickness_A": 13.1, "surface_cell": {"a": 4.8, "b": 4.8, "gamma": 120.0}}}, "ground_state": {"method": "r²SCAN", "program": "dft", "energy_above_hull_meV_per_atom": 18, "magnetic_order": "ferromagnetic"}, "notes_on_the_results": {"notes": ["Another cut of this face gives 2.31 J/m², as the mean of its two sides.", "Another cut of this face gives 2.29 J/m²."]}, "run_times": {"this_property": ["The learned potential PET-OMat, first guess at the structure, which DFT may not use (6 atoms): 8 s on 4 vCPUs (AMD EPYC).", "The learned potential PET-OMat, screening and relaxations of candidate slabs, 4 runs (at most 96 atoms): from 30 s (1 face) to 3.0 min (12 faces) on 16 vCPUs (AMD EPYC), summing to 4.6 min.", "r²SCAN relaxation in a fixed cell, 7 runs (spin-polarised, cell with vacuum): from 30 s (18 atoms, 64 k-points, 5 steps) to 8.1 min (36 atoms, 35 k-points, 9 steps) on 16 vCPUs, summing to 24 min.", "r²SCAN single point, 13 runs (spin-polarised): from 55 s (6 atoms, 2,508 k-points) to 5.4 min (36 atoms, 72 k-points, cell with vacuum) on 16 vCPUs, summing to 38 min.", "Together these used 18 vCPU-hours.", "These runs were for 7 cuts of its faces together."]}}